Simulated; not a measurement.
{"step": "HCHO* → HCO* + H*", "covered_by": "Me-amd*, 5 in the cell, or 3.1 a nm²", "abbreviations": {"Me-amd": "N,N'-dimethylacetamidinate, C4H9N2"}, "face": "Ru(0001)", "about": "Part of a network of reactions for the thermal atomic layer deposition of Ru on itself. The slab was cut from the crystal at rev-vdW-DF2's lattice (a = 2.711, c = 4.276 Å), and is 6.4 Å thick, with its lowest 50% of atoms held. In rev-vdW-DF2's tests of this slab with Cl, CO and an adatom, a finer k-mesh than the energies' moved an energy of adsorption by up to 0.01 eV (0.5%), a wider cell (where the site was the same) by 0.01 eV (0.6%), and more held layers by 0.07 eV (3.3%), where the percentages are of those energies' mean size.", "method": "Plane-wave PAW DFT in our DFT code. rev-vdW-DF2 made the structures and vibrations, from starts that learned potentials proposed, and r²SCAN+rVV10, optB88-vdW and RPBE are single points on those structures. optB88-vdW is close kin to rev-vdW-DF2, so their agreement shows little. RPBE has no dispersion, so it binds large fragments too weakly, to the slab and to each other. A star marks what is adsorbed. Energies are electronic, with no zero-point energy unless they say so. PET-MAD ran with D3 dispersion. The slab is Ru100, with its lowest 50 atoms held, in a cell of 1.59 nm² by 25 Å, with a dipole correction. Its k-mesh is 2×2 shifted for structures and 3×3 shifted for energies, which are extrapolated from a Gaussian smearing of 0.2 eV. Each energy had a search for lower electronic states. rev-vdW-DF2's also tested for a magnet, and the other methods have spin only where it found one. In a bond or a structure the slab's atoms are marked (s) and the layer's (l), and z is from the slab's highest atom under the layer alone. Atoms count as bonded within 1.22 times the sum of their covalent radii plus 0.1 Å, and hollows of different stacking aren't told apart. Wavenumbers are with the slab held still, so by the reduced mass the stretch of a bond to one of its atoms is too low, by up to about half where that atom is much the lighter. The layer is held still too, so the stretch of a heavy atom's bond to one of its light atoms can be several times too low. The layer's copies are spectators, and whatever the equation names is added to them. Every structure has that same count, which stay whole on the slab but are arranged anew, and its energy is taken against the layer alone, as its own search arranged it, which needn't be the lowest way. What is added can squeeze the spectators into the rest of a small cell, which can cost more than on a wide face at this coverage. Only a metal atom that is added, bare or in a complex, may bond to spectators, and not if one of its ligands is their like. Any other bond to one counts as another species, and so as another step. Whether such a layer would form, or last at a process's temperature, isn't tested here. Each reactant and product is at its lowest found, in a cell of its own with the whole layer.", "the_layer_alone_in_rev-vdW-DF2": {"copies_by_their_bonds": {"N to 1 Ru (×2)": 3, "N to 1 Ru; N to 2 Ru": 2}}, "search": "The learned potential PET-MAD began 18 scans and 40 guesses with the bonds half made, tried tops in 64 further arrangements of the spectators, and refined the lowest. DFT tried 3 of its lowest paths, and a lower one may exist. Moves between sites, of the spectators too, are taken to be faster than the step.", "known_errors": ["Against 15 barriers of small molecules on Ru, Rh, Ir and NiAl, derived from measurements (three are those of functionals that match molecular beams, one of them RPBE), the mean absolute error was 0.41 eV (46% of the mean size) in rev-vdW-DF2, 0.50 (55%) in r²SCAN+rVV10, 0.35 (39%) in optB88-vdW and 0.16 (18%) in RPBE. On average rev-vdW-DF2 put the 7 from the gas 0.56 eV (77%) too low, the 5 splittings on the surface 0.29 eV (31%) too low and the 3 recombinations 0.28 eV (22%) too high. In rev-vdW-DF2, 29 differences between them of over 0.2 eV (0.87 on average) were 58% off, and 86% had the right sign. So rev-vdW-DF2 missed our pass mark (0.2 eV and 25%, with differences under 50% off and 85% right in sign). RPBE met it. Trends between faces are barely tested. No measured case had a halogen, a precursor or a large ligand, or was on Mo or a silicide.", "That check is of clean faces. Among spectators only two values were checked, water's binding among O on Ru and CO's barrier to burning among O on Rh (with 0.44 of a layer, against the measured 0.5), and the mean absolute error was 0.18 eV (20% of the mean size) in rev-vdW-DF2, 0.33 (37%) in r²SCAN+rVV10, 0.18 (21%) in optB88-vdW and 0.27 (30%) in RPBE. These are too few for a pass.", "A lower arrangement may exist. A fragment that is no step's reactant has seldom had such a start.", "Of 161 random states and tops on covered faces, a search twice as long from another seed found one lower by over 0.1 eV for 29 (18%), by 1.12 eV at most, and only a higher one for 25. It found one for 1 of the 2 that had none.", "In 14 random cases with no spin in the narrower cells, VASP's r²SCAN+rVV10 gave the saddles' heights over their two ends within 0.008 eV of this program's on average (1.0% of their mean size), and 0.04 eV at worst."], "outcome": "The top is a saddle that was converged on DFT's forces, with a negative curvature along its mode. DFT relaxations from its two sides gave the structures before and after it. Those could stop at 0.05 eV/Å, so either may be a shelf and no true minimum.", "top_above_the_reactants_eV": {"covered": {"rev-vdW-DF2": 0.05, "r²SCAN+rVV10": 0.09, "optB88-vdW": 0.07, "RPBE": 0.12, "range": "0.07 eV, of values near zero (0.04 eV without RPBE)"}, "clean": {"rev-vdW-DF2": 0.13, "r²SCAN+rVV10": 0.1, "optB88-vdW": 0.21, "RPBE": 0.14}}, "top_above_the_free_molecule_eV": {"covered": {"rev-vdW-DF2": -1.13, "r²SCAN+rVV10": -1.35, "optB88-vdW": -1.04, "RPBE": 0.07, "range": "1.42 eV, 158% of their mean size (0.31 eV without RPBE)", "signs": "differ, but only by RPBE's"}, "clean": {"rev-vdW-DF2": -1.27, "r²SCAN+rVV10": -1.51, "optB88-vdW": -1.15, "RPBE": -0.45}}, "top_above_the_products_eV": {"covered": {"rev-vdW-DF2": 0.42, "r²SCAN+rVV10": 0.59, "optB88-vdW": 0.38, "RPBE": 0.12, "range": "0.47 eV, 125% of their mean size (0.21 eV without RPBE)"}, "clean": {"rev-vdW-DF2": 0.55, "r²SCAN+rVV10": 0.6, "optB88-vdW": 0.54, "RPBE": 0.51}}, "reaction_energy_eV": {"covered": {"rev-vdW-DF2": -0.37, "r²SCAN+rVV10": -0.5, "optB88-vdW": -0.32, "RPBE": -0.01, "range": "0.49 eV, 163% of their mean size (0.18 eV without RPBE)", "signs": "too near zero to tell"}, "clean": {"rev-vdW-DF2": -0.42, "r²SCAN+rVV10": -0.5, "optB88-vdW": -0.33, "RPBE": -0.37}}, "rise_of_the_top_from_the_clean_face_eV": {"rev-vdW-DF2": 0.14, "r²SCAN+rVV10": 0.16, "optB88-vdW": 0.11, "RPBE": 0.51, "range": "0.40 eV, 174% of their mean size (0.05 eV without RPBE)", "signs": "agree"}, "rates": {"about": "By transition-state theory, at kT/h over the highest in free energy of the top and the two sides, with no tunnelling, diffusion or count of equivalent paths. Where two fragments meet, a constant is per site, and is to be multiplied by both coverages. The adsorbate's atoms vibrate harmonically on a rigid slab, with imaginary modes and those under 50 cm⁻¹ raised to that, which understates the entropy of what is loosely bound. They leave out the layer's own vibrations and the entropy of its arrangements.", "°C": [200, 300, 400], "forward": {"rev-vdW-DF2_zero_point_change_to_the_top_eV": -0.07, "rev-vdW-DF2_prefactor_over_the_top_at_300_°C_per_s": "6.5e+12", "log10_rate_constant_per_s": {"rev-vdW-DF2": [13.0, 13.0, 13.0], "r²SCAN+rVV10": [12.6, 12.7, 12.8], "optB88-vdW": [12.8, 12.9, 12.9], "RPBE": [12.3, 12.4, 12.5], "range": [0.7, 0.6, 0.5], "range_without_RPBE": [0.4, 0.3, 0.2]}}, "backward": {"rev-vdW-DF2_zero_point_change_to_the_top_eV": 0.02, "rev-vdW-DF2_prefactor_over_the_top_at_300_°C_per_s": "4.5e+12", "log10_rate_constant_per_s": {"rev-vdW-DF2": [8.0, 8.8, 9.4], "r²SCAN+rVV10": [6.2, 7.4, 8.2], "optB88-vdW": [8.4, 9.1, 9.7], "RPBE": [11.2, 11.5, 11.7], "range": [5.0, 4.1, 3.5], "range_without_RPBE": [2.2, 1.7, 1.5]}}, "from_the_gas": {"about": "Of an ideal gas that is trapped at every collision, and then either leaves or takes this step, on 15 sites a nm². It assumes a free way to where the path begins, which may be a ready hole in the layer, so the real chance may be orders of magnitude lower.", "collisions_per_site_and_s_at_10_Pa": [15000.0, 13000.0, 12000.0], "log10_chance_per_collision_if_the_way_in_is_free": {"rev-vdW-DF2": [0.0, 0.0, 0.0], "r²SCAN+rVV10": [0.0, 0.0, 0.0], "optB88-vdW": [0.0, 0.0, 0.0], "RPBE": [-4.6, -4.5, -4.4], "range": [4.6, 4.5, 4.4], "range_without_RPBE": [0.0, 0.0, 0.0]}}}, "in_rev-vdW-DF2": {"apart": {"HCHO*": "C to 3 Ru; O to 1 Ru", "HCO*": "C to 1 Ru; O to 1 Ru", "H*": "H to 3 Ru"}, "along_the_path": {"before": {"eV_against_the_top_on_the_structures_mesh": -0.1, "parting_C1–H3_Å": 1.22, "bonded": "C to 2 Ru; H to 1 Ru; O to 1 Ru"}, "top": {"eV_against_the_top_on_the_structures_mesh": 0.0, "parting_C1–H3_Å": 1.59, "bonded": "C to 3 Ru; H to 1 Ru; O to 1 Ru"}, "after": {"eV_against_the_top_on_the_structures_mesh": -0.35, "parting_C1–H3_Å": 2.78, "bonded": "C to 3 Ru; H to 2 Ru; O to 1 Ru"}}, "at_the_top": {"bonds_to_the_slab_Å": {"C1–Ru(s)": [2.15, 2.24, 2.53], "H3–Ru(s)": [1.66], "O4–Ru(s)": [2.08]}, "own_bonds_Å": {"C1–H2": 1.11, "C1–O4": 1.32}, "bader_charge_e": -0.7, "bader_charges_e": {"C1": 0.42, "H2": 0.02, "H3": -0.09, "O4": -1.04}, "work_function_eV": {"the_layer_alone": 2.63, "with_it": 2.69}, "wavenumbers_cm-1": "629i 210 247 325 376 488 666 912 1156 1200 1880 2873", "to_the_nearest_spectators_Å": ["H2–H(l) 2.00", "O4–C(l) 2.72", "O4–N(l) 2.89"], "structure_Å": "C1 0.00 0.00 1.62; H2 -0.13 -0.66 2.50; H3 1.53 -0.45 1.58; O4 -0.05 1.29 1.90; Ru(s) -1.29 -0.51 -0.03; Ru(s) 0.03 1.87 -0.08; Ru(s) 1.40 -0.47 -0.07; H(l) -1.37 -2.06 3.20; C(l) 1.97 2.92 2.70; N(l) -2.85 1.96 2.05"}}, "notes": ["Some of the clean face's values are from a cell of another width."], "doubts": ["The barrier to getting through the layer from the gas has no estimate here, and may be what limits this step.", "Some of these results are doubtful; see the notes after them."], "notes_on_the_results": {"doubts": ["In rev-vdW-DF2 3 of 4 starts of HCO* didn't stay as they were. The lowest of those became CO* + H*, 1.18 eV below the given state, which may be short-lived.", "In rev-vdW-DF2 2 of 5 starts of HCO* on the clean face didn't stay as they were. The lowest of those became CO* + H*, 1.00 eV below the given state, which may be short-lived."]}, "run_times": ["a search for a fragment's layers with the learned potential PET-MAD (220 atoms): 5,787 s on 16 vCPUs (AMD EPYC).", "anneals by molecular dynamics, and relaxations with a learned potential, and not DFT (175 atoms): 136 s on one shared H100.", "relaxations with a learned potential, and not DFT (175 atoms): 3 s on one shared H100.", "rev-vdW-DF2 relaxation of a slab in our DFT code, 4 runs (175 atoms): 212 to 501 s each on 16 vCPUs (AMD EPYC).", "rev-vdW-DF2 single point on a slab in our DFT code, with a search for lower electronic states, 3 runs (175 to 179 atoms): 58 to 1,683 s each on 16 vCPUs (AMD EPYC, Intel Xeon).", "a search for a fragment's poses with the learned potential PET-MAD (104 atoms): 192 s on 16 vCPUs (AMD EPYC).", "a search for a step's saddles with the learned potential PET-MAD, 2 runs (104 to 179 atoms): 1,720 to 1,901 s each on 16 vCPUs (Intel Xeon).", "a search for a fragment's poses among spectators with the learned potential PET-MAD (179 atoms): 1,423 s on 16 vCPUs (Intel Xeon).", "rev-vdW-DF2 search for a saddle and its ends in our DFT code, with the learned potential PET-MAD choosing the steps (179 atoms): 4,177 s on 16 vCPUs (Intel Xeon).", "r²SCAN+rVV10 single point on a slab in our DFT code, with a search for lower electronic states, 2 runs (175 to 179 atoms): 311 to 578 s each on 16 vCPUs (AMD EPYC, Intel Xeon).", "optB88-vdW single point on a slab in our DFT code, with a search for lower electronic states, 2 runs (175 to 179 atoms): 117 to 390 s each on 16 vCPUs (AMD EPYC, Intel Xeon).", "RPBE single point on a slab in our DFT code, with a search for lower electronic states, 2 runs (175 to 179 atoms): 86 to 170 s each on 16 vCPUs (AMD EPYC, Intel Xeon).", "rev-vdW-DF2 force constants of an adsorbate by finite differences in our DFT code (179 atoms): 986 s on 16 vCPUs (AMD EPYC)."]}